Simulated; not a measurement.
{"formula": "LiBa2Si3", "space_group": "Fddd", "property": "orbital make-up of the electronic states", "method": {"name": "r²SCAN, with Löwdin's projections of the states", "program": "our DFT code", "known_error": "In our tests on 61 crystals, our DFT code and VASP agreed within 0.05 eV on a centre and 1 point on a share nine times in ten, but another choice of orbitals often changes a share by 10 to 60% of itself, and typically moves a centre by 0.1 eV, or by 0.3 for an early metal's d and 0.7 for a metal's p."}, "notes": ["Our DFT code projects the states on free atoms' orbitals, made orthogonal by Löwdin's method, and our own script averages over energy, so counts and shares are approximate.", "A shell's centre is the mean energy of the middle 80% of its filled states, over all its element's atoms, and its marks are the means around their 10% and 90% points. Its count includes its share of the bonds, so a formally empty shell has one too.", "Energies are from the valence-band top, and states are counted down to −17 eV. A shell may have gaps between its marks, so its centre is a mean and needn't be a level. Weight in a distant band can pull a mark far out, and the centre too.", "The shares of the highest filled and the lowest empty state are means over any states that are degenerate with them. Those within 0.3 eV can differ, since a flatter band nearby can outweigh that state.", "The rest of the states lies in shells that aren't named, such as most elements' outer s, or in no orbital, as between the atoms. Most metals' empty p shells aren't projected on, so their neighbours' counts and shares take in part of that weight.", "The empty d shell of Ba is projected on for the shares, and not for the counts.", "The d shell of Ba is wide enough to take in part of the neighbours' states, so its weight in the filled states can be too high.", "These states are calculated without spin–orbit coupling, which would split Ba 5p."], "caution": "The crystal's structure or ground state is in some doubt; see the notes after the results.", "values": {"filled_shells": {"Ba 5p": {"electrons_per_atom": 6.0, "centre_eV": -13.71, "lower_mark_eV": -14.0, "upper_mark_eV": -13.0}, "Si 3p": {"electrons_per_atom": 3.5, "centre_eV": -2.29, "lower_mark_eV": -6.6, "upper_mark_eV": -0.7}}, "shares_within_0.3_eV_of_the_valence_band_top_percent": {"Si 3p": 54, "Ba 5d": 38, "the rest": 8}, "shares_within_0.3_eV_of_the_conduction_band_bottom_percent": {"Ba 5d": 58, "Si 3p": 31, "the rest": 11}, "shares_of_the_highest_filled_state_percent": {"Si 3p": 51, "Ba 5d": 40, "the rest": 8}, "shares_of_the_lowest_empty_state_percent": {"Ba 5d": 56, "Si 3p": 27, "the rest": 17}}, "structure": {"origin_choice": 2, "cell": {"a": 8.743, "b": 15.2, "c": 19.535}, "sites": [["Li", "16f", 0.125, 0.2926, 0.125], ["Ba", "16g", 0.125, 0.125, 0.0007], ["Ba", "16g", 0.125, 0.125, 0.4997], ["Si", "16f", 0.125, 0.4677, 0.125], ["Si", "32h", 0.1112, 0.2966, 0.8788]], "relaxed_in": "r²SCAN", "starting_structure": "a calculated one from the Materials Project"}, "ground_state": {"method": "r²SCAN", "program": "our DFT code", "energy_above_hull_meV_per_atom": 0, "magnetic_order": "none"}, "notes_on_the_results": {"notes": ["The highest energy at which Ba 5p holds most of the states is −13.22 eV, and the next band begins 3.25 eV above that.", "The remaining notes are on the crystal's structure and ground state.", "Learned potentials relaxed some other structures of this formula and put them higher, and DFT didn't calculate them, so one may still be lower.", "In r²SCAN, a gap as narrow as this crystal's is often half the real one, or less."]}, "run_times": {"this_property": ["Our DFT code, r²SCAN single point with density of states, 2 runs (24 atoms, 4×4×4 k-mesh, 8×8×8 k-mesh for the density of states): 43 to 51 s each on 16 vCPUs (AMD EPYC).", "Of these, the runs added for the analysis of the shells (methods run: r²SCAN) used 11 vCPU-minutes.", "Of these, the runs added for the analysis of the band edges (methods run: r²SCAN) used 14 vCPU-minutes.", "A calculation may also rest on runs that weren't added for it."]}}